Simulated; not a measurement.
{"property": "migration barrier of a dopant or an impurity", "host": "InP", "host_structure": "zinc-blende", "guest": "Be", "defect": "interstitial Be", "charge": 2, "unpaired_electrons": 0, "choice_of_charge": "Only this charge was tried. It needn't be the stable one at a given Fermi level.", "definition": "The highest point of the lowest path that was found on which the guest can travel without end in at least one direction, counted from the defect's lowest form (a form is a relaxed local minimum), at a fixed charge and spin. As for diffusion in equilibrium, the path needn't pass through that form, though a guest that starts there has to get out of it first. The guest may take a host atom's site while that atom stays beside it (within 3.3 Å for the lowest form, unless the path has a lower one, and about 4.7 Å on the way, or 0.3 Å more in the larger cell). It leaves out the energy to form the defect, and any trapping at others.", "method": "Plane-wave PAW DFT in our DFT code, on the host's r²SCAN lattice, with the supercell fixed and all atoms free. Forms were relaxed from many starts and joined by climbing-image elastic bands, in r²SCAN at 420 eV, in 64 sites with 2×2×2 k-points. The search then went on from its low forms and hops in 216 sites with one mean-value k-point. In all it took 80 relaxations and 47 bands in r²SCAN. r²SCAN's barrier is from single points on the deciding structures, at 520 eV with 2×2×2 k-points. HSE06's adds to each of those the change from r²SCAN to HSE06 in the 64-site cell, where both relaxed the forms and the bands. HSE06 had no search of its own. The barrier has no spin polarisation. Single points at 420 eV, with the searches' k-points, then tested the lowest form and the highest saddle against r²SCAN's triplet and, if that lay under 2.5 eV above, against a start with opposite spins. Warnings about magnetism can come from those. A charged cell has a uniform background, and no correction, which would nearly cancel in a barrier. There is no zero-point, thermal, spin–orbit or added dispersion term.", "known_errors": "Against measured barriers of interstitials, r²SCAN missed 13 in covalent semiconductors, mostly silicon, by 0.11 eV on average (at worst 0.75 too low); 5 of H, Li and He in TiO₂, SnO₂ and In₂O₃ by 0.42 eV on average (at worst 1.15 too low); and 10 loosely measured ones, most in nitrides, by 0.43 eV on average (at worst 1.15 too low). HSE06 did about as well. None was of a halogen or in HfO₂, ZrO₂ or Al₂O₃, and a measured barrier can include trapping or be along a harder direction. The search can miss a lower form or path. A second one, with other random starts and twice the effort, moved 3 of 97 barriers by over 0.1 eV. VASP, on the same structures, came within 0.02 eV of 18 r²SCAN barriers of closed-shell defects in hosts with a gap, on average, and 0.11 at worst.", "migration_barrier_eV": {"r2SCAN": 1.05, "HSE06": 1.08}, "r2SCAN_barrier_is_for_travel": "in all three dimensions", "directions": {"about": "These are r²SCAN's as relaxed, and those by extent count from form A. Directions and planes are in the conventional cell, and stand for their equivalents, which together may span more dimensions than one path does. All but the lowest had a lighter search, and so are upper bounds.", "r2SCAN_barriers_by_extent_of_travel_eV": {"in all three dimensions": 1.05}}, "path": {"about": "Structures and energies here are r²SCAN's as relaxed, before the final single points, and energies count from form A. A letter stands for all of a form's copies by symmetry, and a hop may be taken either way. Up to five of the lowest forms are listed, with those on the path. Other atoms than those named may lie well off their sites.", "forms": {"A": {"r2SCAN_energy_eV": 0.0, "is": "Be between the sites. Nearest to the guest are 3 P at 2.22 to 2.23 Å."}, "B": {"r2SCAN_energy_eV": 0.03, "is": "Be between the sites. Nearest to the guest are 4 P at 2.37 to 2.41 Å."}, "C": {"r2SCAN_energy_eV": 0.99, "is": "Be between the sites. Nearest to the guest are 3 P at 2.24 to 2.26 Å and 1 In at 2.33 Å."}, "D": {"r2SCAN_energy_eV": 1.2, "is": "Be on a site of In, with a displaced In atom 3.0 Å from it. Nearest to the guest are 2 P at 2.20 to 2.21 Å and 2 P at 2.44 Å."}}, "hops": [{"hop": 1, "between": ["A", "B"], "largest_moves": "Be by 0.7 Å", "r2SCAN_energies_along_it_eV": [0.0, 0.02, 0.04, 0.04, 0.03]}, {"hop": 2, "between": ["A", "A"], "largest_moves": "Be by 3.1 Å", "r2SCAN_energies_along_it_eV": [0.0, 0.19, 0.79, 1.05, 1.0, 1.03, 0.67, 0.2, 0.0], "is_the_highest": true}], "a_sequence_of_hops_that_repeats": [1, 1, 2], "at_the_highest_saddle": "Nearest to the guest are 2 P at 2.16 Å, 1 In at 2.37 Å and 1 P at 2.68 Å."}, "r2SCAN_as_relaxed_by_sites_in_the_supercell_eV": {"64": 1.01, "216": 1.05, "64, for the larger cell's form and saddle": 1.01}, "structures": {"about": "The cells are the host's r²SCAN ones. The atoms are those within 4.5 Å of the guest, in Å from it, as r²SCAN relaxed them. The saddle needn't lie beside the lowest form.", "space_group": "F-43m (216)", "conventional_cell_ang": [[5.907, 0.0, 0.0], [0.0, 5.907, 0.0], [0.0, 0.0, 5.907]], "supercell_ang": [[0.0, -17.722, 0.0], [-17.722, 0.0, 0.0], [0.0, 0.0, -17.722]], "lowest_form": ["Be 0.00 0.00 0.00", "P 1.00 1.01 1.71", "P 1.00 -1.71 -1.01", "P -1.72 1.01 -1.01", "In 2.80 -0.38 0.38", "In -0.39 2.80 0.38", "In -0.39 -0.38 -2.80", "P -1.90 -1.89 1.89", "In -0.43 -0.42 3.38", "In -0.43 -3.38 0.42", "In -3.38 -0.42 0.42", "P 4.10 1.14 -1.14", "P 1.13 4.11 -1.14", "P 1.13 1.14 -4.11", "In 2.58 2.59 -2.59"], "highest_saddle": ["Be 0.00 0.00 0.00", "P -2.07 -0.18 -0.60", "P 0.60 -0.18 2.07", "In -1.10 1.77 1.11", "P 0.64 2.52 -0.64", "In -0.71 -1.80 -2.29", "In 2.30 -1.80 0.72", "In 2.24 1.14 -2.24", "P 0.72 -3.21 -0.71", "P 0.72 -0.26 -3.71", "P 3.72 -0.26 -0.72", "In -3.67 -1.73 0.80", "In -0.80 -1.73 3.68", "In -3.66 1.26 -2.19", "In 2.19 1.26 3.66"]}, "warnings_in_any_run_including_those_set_aside": {"cutoff_below_recommended": "The cutoff of 420 eV is below the recommended 500 eV.", "neb_end_point": "The last end point is at least 0.950 eV higher than another geometry on the same side of the energy maximum, so the barrier from this end point is underestimated.", "lost_moment": "An atom or the cell lost its initial magnetic moment."}, "run_times": ["a first look at one charge, with several r²SCAN relaxations side by side, in our DFT code (65 atoms): 510 s on 16 vCPUs (AMD EPYC).", "a stretch of the search, which is many r²SCAN relaxations and elastic bands, in our DFT code, 3 runs (65 atoms): 974 to 6,238 s each on 16 vCPUs (AMD EPYC).", "r²SCAN single point, in our DFT code, 2 runs (65 atoms): 47 to 56 s each on 16 vCPUs (AMD EPYC).", "a stretch of the search, which is many r²SCAN relaxations and elastic bands, in our DFT code (217 atoms): 1,663 s on 32 vCPUs (AMD EPYC).", "r²SCAN single point, at the higher cutoff and on the finer mesh, in our DFT code, 3 runs (217 atoms): 343 to 434 s each on 16 vCPUs (AMD EPYC, Intel Xeon).", "relaxations in r²SCAN and then in HSE06, in our DFT code, 2 runs (65 atoms): 225 to 231 s each on 16 vCPUs (AMD EPYC).", "elastic bands in r²SCAN and then in HSE06, with their ends' relaxations, in our DFT code (65 atoms): 1,173 s on 16 vCPUs (AMD EPYC).", "HSE06 single point, in our DFT code (65 atoms): 208 s on 16 vCPUs (AMD EPYC).", "r²SCAN single points that test a closed shell against spin-polarised states, in our DFT code (217 atoms): 491 s on 32 vCPUs (AMD EPYC).", "r²SCAN and HSE06 single points that test a closed shell against spin-polarised states, in our DFT code, 2 runs (65 atoms): 1,064 to 1,160 s each on 16 vCPUs (AMD EPYC)."]}